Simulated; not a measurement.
{"formula": "ThPaSi2O8", "space_group": "I-4m2", "property": "band gap", "method": {"name": "HSE06, without phonons or spin–orbit coupling", "program": "dft", "known_error": "We have no test on such magnets, and in our tests on four magnetic dioxides of actinides HSE06 missed the measured gap by 0.3 eV on average."}, "notes": ["Whether the gap is direct is judged in the zone of the magnetic cell, which is twice as large as the crystal's primitive cell and folds its bands.", "Spin–orbit coupling, which is left out, splits a partly filled f shell, and may change this gap markedly.", "The remaining notes are on the crystal's structure and ground state.", "Few compounds of Pa have been made, so a missing competing phase is likelier than usual.", "A partly filled 5f shell has several states in r²SCAN, and a calculation can end in one that is up to 0.1 eV per atom above the lowest, with another gap and another ranking of the magnetic orders.", "r²SCAN puts the filled 5f levels of protactinium too high and the empty ones too low, so the real gap may be much wider than r²SCAN's, as it was by 1.5 to 2 eV in our tests of three dioxides.", "r²SCAN can choose the wrong magnetic order, or give one to a crystal that really has none."], "caution": "The crystal's structure or ground state is in some doubt; see the notes after the results.", "values": {"band_gap_eV": 3.03, "gap_type": "indirect", "least_direct_gap_eV": 3.09, "band_gap_with_spin_orbit_eV": null, "sizes_of_the_largest_moments_within_atomic_spheres_μB": {"Pa": 0.83}}, "structure": {"cell": {"a": 7.101, "c": 6.32}, "sites": [["Th", "2a", 0, 0, 0], ["Pa", "2c", 0, 0.5, 0.25], ["Si", "2b", 0, 0, 0.5], ["Si", "2d", 0, 0.5, 0.75], ["O", "8i", 0.1782, 0, 0.6648], ["O", "8i", 0.3239, 0, 0.0836]], "relaxed_in": "r²SCAN", "starting_structure": "a calculated one from the Alexandria database"}, "ground_state": {"method": "r²SCAN", "program": "dft", "energy_above_hull_meV_per_atom": 8, "band_gap_eV": 0.85, "band_gap_with_spin_orbit_eV": 0.72, "magnetic_order": "antiferromagnetic"}, "notes_on_the_results": {"notes": ["HSE06 with spin–orbit coupling isn't set up here for magnets. The change that the coupling makes in r²SCAN would leave a gap of 2.90 eV, but what it does to this partly filled shell there needn't hold in HSE06.", "The remaining notes are on the crystal's structure and ground state.", "The ground state's moments on protactinium are the spins alone, without the orbital moments that spin–orbit coupling brings. The real moments on protactinium, and their order, may be quite different, or they may vanish."]}, "run_times": {"this_property": ["HSE06 single point with band energies, 2 runs (24 atoms, 24 k-points, bands at 4 k-points, spin-polarised): 5.0 to 6.2 min each on 16 vCPUs (Intel Xeon).", "PBEsol+U single point, 2 runs (24 atoms, 12 k-points, spin-polarised): 28 to 47 s each on 4 vCPUs (Intel Xeon).", "PBEsol+U search for the lowest filling of the orbitals (24 atoms, 12 k-points, spin-polarised, light settings): 3.5 min on 4 vCPUs (Intel Xeon).", "Together these used 3.3 vCPU-hours."]}}